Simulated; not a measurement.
{"property": "adsorption energy", "adsorbate": "C2H6", "adsorbate_name": "ethane", "adsorbate_formula": "C2H6", "surface": "TiN(111), with a full layer of O in the places of the next N", "series": ["Adsorption of ethyl compounds, EtX, on TiN(111), with a full layer of O in the places of the next N, changing the head group X", "Adsorption of C2H6 on TiN(111), changing how the surface is ended"], "definition": "The energy of the slab with one adsorbate, less those of the relaxed clean slab and the free adsorbate, so that a negative one means binding. It has no zero-point, thermal or spin–orbit term.", "method": "Plane-wave PAW DFT, with a dipole correction and Gaussian smearing of 0.2 eV, extrapolated to none. r²SCAN+rVV10 relaxed the slabs at a cutoff of 570 eV with a shifted 2×2 mesh, and their energies are single points with a shifted 3×3 mesh. rev-vdW-DF2 and vdW-DF2 each relaxed the lowest structure and its references again, with no search of its own (so a looser form may be lower in it) and with the slab scaled to its own lattice, at 510 eV (570 for vdW-DF2). The free adsorbate is in a box, at Γ with 0.01 eV of smearing. The DFT code's cutoffs are the middle of a smooth edge, and its single points have its search for lower electronic states. The slab's runs have no spin.", "slab": "The slab was cut from the bulk crystal, with 7 atomic layers, of which 4 are Ti. The lowest 3 are held at the bulk's places. A held layer of O covers its back. Its cell has 48 Ti, 36 N and 24 O, and one adsorbate on one side, which is 1.08 per nm².", "search": "The learned potential PET-MAD with D3 and another learned potential proposed poses from 240 starts and 48 further moves. DFT took a few steps in 10 trials, and went on to relax 4. The search was for the whole molecule, and didn't look for its reactions, whose products may lie much lower. Starts were put in contact, so a barrier may lie between the gas and a structure here.", "known_errors": "This sort of face wasn't checked against measurements. On others r²SCAN+rVV10 mostly bound small adsorbates too strongly, with mean errors of 23% for atoms, radicals and CO on bare metals, 31% for other molecules there and 41% on bare conducting compounds. Against the RPA on its own structures, on Cu, Ru, Mo and TiN, r²SCAN+rVV10 bound molecules more strongly by 0.42 eV on average (44%, in 38 cases), and atoms and radicals by 0.45 eV (12%, in 17). rev-vdW-DF2 did so by 21% and 13%. In 70 random cases, two searches that were at least as thorough as this one differed by over 0.05 eV in five (by up to 1.2 eV, or about 50%), and in a sixth only one of them found a minimum with the molecule whole. So a lower structure is missed in a few per cent or more. In 25 cases, 1.3 to 2 times the area moved the energy by 0.02 eV on average (1%), and 0.19 at most. On ten metallic faces two more held layers moved CO's and O's energies by 0.06 eV on average (2%), and by 0.13 at most.", "notes": ["The full, ordered layer is an idealised ending."], "adsorption_energy_eV": {"r²SCAN+rVV10": -0.21, "rev-vdW-DF2": -0.18, "vdW-DF2": -0.21}, "agreement": "The 3 functionals agree on the sign. They span 0.03 eV, or 14% of r²SCAN+rVV10's value.", "in_r²SCAN+rVV10": {"geometry": {"about": "A bond here is a distance within 0.4 Å of the sum of two covalent radii, or 0.3 Å with H.", "binding": "No atom of it is within bonding distance of the surface, and it has no ordinary hydrogen bond.", "pair_that_comes_nearest_to_a_bond_ang": {"adsorbate C to surface Ti": 3.92}, "height_of_its_lowest_C_over_the_outermost_O_ang": 2.99, "its_most_changed_bonds_free_and_adsorbed_ang": {"C–H": [[1.091, 1.092], [1.091, 1.092], [1.091, 1.092], [1.091, 1.092]], "C–C": [[1.522, 1.522]]}, "largest_move_in_the_slab_but_for_H_ang": {"O": 0.01}, "shortest_distance_to_its_periodic_images_ang": 7.88}, "parts_of_the_energy_eV": {"straining_the_slab": 0.0, "straining_the_adsorbate": 0.0, "joining_the_two_in_those_shapes": -0.21}, "rVV10's_term_within_the_whole_eV": -0.17, "bader_charges_e": {"net_on_the_adsorbate's_atoms": 0.0}, "dipole_of_the_free_adsorbate_debye": 0.0, "work_function_clean_and_covered_eV": [5.64, 5.61], "d_band_centre_of_the_clean_site_from_the_fermi_level_eV": {"Ti": 0.69}, "structure": {"about": "In Å, from the slab's nearest atom, with z along the outward normal.", "cell_ang": [[10.347, 0.0, 0.0], [-5.174, 8.961, 0.0], [0.0, 0.0, 30.0]], "adsorbate": ["C 2.01 -0.01 3.16", "C 3.52 -0.01 3.00", "H 1.67 0.88 3.70", "H 1.66 -0.88 3.70", "H 1.51 -0.01 2.19", "H 4.03 -0.02 3.96", "H 3.87 0.86 2.45", "H 3.86 -0.90 2.45"], "nearest_atoms_of_the_slab": ["O 0.00 0.00 0.00", "O 2.59 -1.49 0.00", "O 2.59 1.49 0.00", "O 5.18 0.00 0.00", "O 5.18 -2.99 0.00", "O 5.17 2.99 0.00", "Ti 3.46 0.01 -0.92", "Ti 0.87 -1.48 -0.93", "Ti 0.87 1.50 -0.93", "Ti 3.46 -2.98 -0.93"]}}, "as_the_other_functionals_relaxed_it": {"rev-vdW-DF2": {"lattice_longer_by_percent": 0.1, "distance_from_its_C_to_Ti_ang": 4.03}, "vdW-DF2": {"lattice_longer_by_percent": 2.5, "distance_from_its_H_to_Ti_ang": 3.61, "note": "Relaxed again without the adsorbate, its slab ended 0.02 eV below its first form in this functional, and its energies count from that lower one."}}, "orbital_levels_from_the_vacuum_eV": {"about": "An empty level within 1.2 eV of the vacuum is left out.", "r²SCAN+rVV10": {"free_adsorbate": {"highest_filled": -8.42}}}, "runs_below": "They are those on the slab with its adsorbate, and any that ran out of memory. The references' had like inputs, and are left out with their warnings. The first steps were stopped after six on purpose, which the DFT code can call a failure.", "run_times": ["relaxations with a learned potential, and not DFT (116 atoms): 18 s on one shared H100.", "search for poses with the learned potential PET-MAD-S 1.6.0 and D3 (116 atoms): 557 s on 16 vCPUs (Intel Xeon).", "r²SCAN+rVV10 first steps from several poses in the DFT code, 3 runs (116 atoms): 392 to 994 s each on 8 vCPUs (AMD EPYC).", "r²SCAN+rVV10 relaxation, 4 runs (116 atoms): 114 to 228 s each on 8 vCPUs (AMD EPYC, Intel Xeon).", "run in the DFT code that needed more memory, 2 runs: 558 to 1,090 s each on 8 vCPUs (AMD EPYC, Intel Xeon).", "r²SCAN+rVV10 single point (116 atoms): 354 s on 16 vCPUs (AMD EPYC).", "r²SCAN+rVV10 single point, 3 runs (116 atoms): 522 to 906 s each on 8 vCPUs (AMD EPYC, Intel Xeon).", "rev-vdW-DF2 relaxation (116 atoms): 882 s on 8 vCPUs (Intel Xeon).", "rev-vdW-DF2 single point (116 atoms): 194 s on 8 vCPUs (Intel Xeon).", "vdW-DF2 relaxation (116 atoms): 2,192 s on 8 vCPUs (Intel Xeon).", "vdW-DF2 single point (116 atoms): 341 s on 8 vCPUs (Intel Xeon)."]}